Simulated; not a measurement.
{"formula": "InGeWO6", "space_group": "P4_2nm", "property": "lattice thermal conductivity", "of": {"temperature_K": 600}, "method": {"name": "the phonons' Boltzmann equation with three-phonon, four-phonon and isotope scattering but none by spins, and wave-like tunnelling between branches, on forces from r²SCAN+U", "program": "The DFT code, phono3py 4.13 and FourPhonon 1.3, with our own scripts for the force constants", "known_error": "In our test of r²SCAN near 300 K on 44 crystals that are bonded in three dimensions, it lay typically 13% above single crystals' measured values and 50% above polycrystals', and one in ten was off by a factor of 2. None of those was a metal or a magnet, or held hydrogen."}, "notes": ["The crystal is taken as perfectly ordered, and any mixing of its elements on one kind of site, as in a solid solution, would usually lower the conductivity, and greatly if their masses differ widely.", "The conductivity is a mean over directions, for the perfect lattice as it is at 0 K, whether or not that survives to this temperature.", "The force constants were fitted to the forces in 78 randomly displaced supercells, with Born charges found by perturbation theory with PBEsol+U, on the crystal as relaxed in that, with a U of 6.2 eV on W.", "The forces are those of the antiferromagnetic state that was calculated, at 0 K. Heat that the spins carry is left out, and so is their scattering of phonons. That scattering would lower the lattice's part, above all where the spins are disordered. In our test at 300 K, MnF₂, MnO and MnTe, and NiO and Fe₂O₃ with a U, came out at 0.7 to 1.4 times their measured conductivities, but Cr₂O₃ at 3.4 times.", "The strongest bonds set the cubic forces' share, which says little of a loosely held atom.", "The carriers' medians are weighted by the heat that each mode carries, and that of the free path needn't be the product of the other two. These medians follow whichever modes still carry the heat, so more scattering can raise them.", "Branches are counted from the lowest at each wavevector.", "The phonons' mesh has 405 wavevectors, and a listed mode's share of the heat is that of all its equivalent wavevectors together. The modes nearest Γ also stand for the longer waves that the mesh misses, so their shares, and those of the lowest frequencies, depend on the mesh.", "Tunnelling between branches is in the conductivity, and is left out of the shares of the heat and of the medians.", "The heat capacity and the diffusivity too are the vibrations' alone.", "Wavevectors q are in the reciprocal axes of the conventional cell.", "The values leave out spin–orbit coupling.", "The remaining notes are on the crystal's structure and ground state.", "The gap in r²SCAN+U may be too narrow, but a U on Mo or W can also open a gap in a crystal that is really a metal.", "The magnetic orders were compared without spin–orbit coupling, which is strong on W, and can change which is lowest.", "r²SCAN+U can choose the wrong magnetic order, or give one to a crystal that really has none.", "A U can give moments to a compound with one d electron that really has none, as it does the metal SrVO₃, and VO₂, whose ions really pair."], "structure": {"cell": {"a": 4.609, "c": 9.372}, "sites": [["In", "2a", 0, 0, 0], ["Ge", "2a", 0, 0, 0.3343], ["W", "2a", 0, 0, 0.6657], ["O", "4c", 0.1799, 0.1799, 0.4962], ["O", "4c", 0.2047, 0.2047, 0.1841], ["O", "4c", 0.2117, 0.2117, 0.825]], "relaxed_in": "r²SCAN+U (U = 3 eV on W)", "starting_structure": "a calculated one from the Alexandria database"}, "values": {"conductivity_W_per_m_K": 7.0, "conductivity_by_axis_W_per_m_K": {"a": 7.1, "b": 7.1, "c": 6.8}, "isotopically_pure_conductivity_W_per_m_K": 7.0, "conductivity_in_100_nm_grains_W_per_m_K": 5.2, "conductivity_by_axis_within_one_100_nm_grain_W_per_m_K": {"a": 5.3, "b": 5.3, "c": 4.8}, "frequency_below_which_heat_is_carried_in_100_nm_grains_cm-1": {"50%": 94, "90%": 239}, "percent_of_heat_by_the_lowest_three_branches_in_100_nm_grains": 57, "lattice_thermal_diffusivity_mm2_per_s": 2.0, "isochoric_heat_capacity_MJ_per_m3_K": 3.43, "heat_carriers": {"median_free_path_nm": 26, "median_speed_km_per_s": 3.4, "median_lifetime_ps": 5.9, "percent_of_heat_capacity_that_carries_half_the_heat": 0.86}, "frequency_below_which_heat_is_carried_cm-1": {"50%": 76, "90%": 202}, "percent_of_heat_by_frequency_cm-1": {"0 to 50": 21, "50 to 100": 45, "100 to 150": 19, "150 to 200": 5, "200 to 250": 4, "250 to 300": 2, "over 300": 5}, "percent_of_heat_by_branch": {"1": 28, "2": 19, "3": 20, "4": 6, "5": 5, "6": 2, "7 to 54": 19}, "modes_that_carry_the_most_heat": [{"branch": 3, "at": "q = (1/9, 0, 1/5)", "equivalent_wavevectors": 8, "frequency_cm-1": 73, "speed_km_per_s": 6.6, "lifetime_ps": 11, "percent_of_heat": 5.0}, {"branch": 3, "at": "q = (1/9, 0, 0)", "equivalent_wavevectors": 4, "frequency_cm-1": 50, "speed_km_per_s": 6.1, "lifetime_ps": 19, "percent_of_heat": 4.5}, {"branch": 1, "at": "q = (1/9, 0, 0)", "equivalent_wavevectors": 4, "frequency_cm-1": 29, "speed_km_per_s": 3.5, "lifetime_ps": 51, "percent_of_heat": 4.1}, {"branch": 1, "at": "q = (1/9, 0, 1/5)", "equivalent_wavevectors": 8, "frequency_cm-1": 38, "speed_km_per_s": 3.5, "lifetime_ps": 32, "percent_of_heat": 3.9}, {"branch": 3, "at": "q = (0, 0, 1/5)", "equivalent_wavevectors": 2, "frequency_cm-1": 54, "speed_km_per_s": 7.5, "lifetime_ps": 23, "percent_of_heat": 3.4}, {"branch": 2, "at": "q = (1/9, 0, 1/5)", "equivalent_wavevectors": 8, "frequency_cm-1": 48, "speed_km_per_s": 4.4, "lifetime_ps": 11, "percent_of_heat": 2.1}, {"branch": 1, "at": "q = (2/9, 1/9, 0)", "equivalent_wavevectors": 8, "frequency_cm-1": 60, "speed_km_per_s": 5.1, "lifetime_ps": 9.5, "percent_of_heat": 2.0}, {"branch": 1, "at": "q = (1/9, 1/9, 1/5)", "equivalent_wavevectors": 8, "frequency_cm-1": 39, "speed_km_per_s": 2.8, "lifetime_ps": 26, "percent_of_heat": 2.0}], "heat_capacity_weighted_anharmonic_linewidth_percent_of_frequency": 3.3, "cubic_forces_at_classical_thermal_displacements_percent_of_harmonic": 18, "four_phonon_percent_of_heat_carrying_phonons_scattering": 6, "tunnelling_percent_of_conductivity": 11}, "ground_state": {"method": "r²SCAN+U", "program": "dft", "energy_above_hull_meV_per_atom": 35, "magnetic_order": "antiferromagnetic"}, "notes_on_the_results": {"notes": ["The conductivity would be 6% higher without four-phonon scattering, and unchanged in the relaxation-time approximation.", "Our own correction for the longest sound waves, which phono3py's mesh samples poorly, gives 13% of the conductivity.", "The grains' walls are taken to scatter every phonon. The conductivity in grains includes 0.76 W/(m K) of tunnelling, which was calculated again with the walls' scattering added to the modes' widths. The values by axis within one grain include tunnelling.", "Tunnelling isn't calculated again for the mean values without four-phonon scattering and with one isotope of each element, but is held at 0.75 W/(m K).", "By the fitted force constants, the lowest optical mode at Γ is 94 cm⁻¹, moving the atoms mostly perpendicular to c, with 53% of its kinetic energy on W and 41% on In; and the lowest mode of the waves that double the cell, at Z, is 58 cm⁻¹, moving the atoms mostly perpendicular to c, with 38% of its kinetic energy on W, 34% on In, 15% on O and 14% on Ge. A mode can be low because its atoms are heavy, so these shares needn't show which atom is held most loosely.", "A separate calculation of its harmonic spectrum, by frozen waves, found no imaginary mode at its own wavevectors."]}, "run_times": {"this_property": ["Drawing of randomly displaced supercells: 2 s on 4 vCPUs (AMD EPYC).", "r²SCAN+U single point, 82 runs (spin-polarised): from 12 s (54 atoms, 6 k-points) to 59 s (90 atoms, 2×2×2 k-mesh) on 16 vCPUs (AMD EPYC), summing to 42 min.", "PBEsol+U single point, 5 runs (18 atoms, spin-polarised): from 12 s (32 k-points, light settings) to 34 s (192 k-points) on 4 vCPUs (AMD EPYC), summing to 1.7 min.", "PBEsol+U search for the lowest filling of the orbitals, 2 runs (18 atoms, 16 k-points, spin-polarised, light settings): 10 to 39 s each on 4 vCPUs (AMD EPYC).", "PBEsol+U relaxation (18 atoms, 75 k-points, spin-polarised, 6 steps): 16 s on 16 vCPUs (AMD EPYC).", "PBEsol+U single point with band energies, 3 runs (18 atoms, 192 k-points, spin-polarised): from 19 s to 26 s (both of those: bands at 53 k-points) on 16 vCPUs (AMD EPYC), summing to 70 s.", "PBEsol+U DFPT permittivity and Born charges with their ground state (18 atoms, 64 k-points, further k-points of its own for the field's response, spin-polarised): 33 s on 16 vCPUs (AMD EPYC).", "phono3py and FourPhonon, phonon Boltzmann transport with three-phonon scattering and randomly sampled four-phonon processes, after a fit of force constants to given forces (18 atoms, 405 three-phonon q-points): 3.1 min on 16 vCPUs (AMD EPYC).", "Together these used 13 vCPU-hours."]}}